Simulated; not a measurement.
{"material": "amorphous SiO₂/largely crystalline HfO₂ with an oxide layer of 75% B and 25% La", "family": "dipole layers between amorphous silica and largely crystalline hafnia", "design": {"dopant": "B", "codopant": "La", "share": 25}, "added_cations_1e14_per_cm2": {"B": 5.44, "La": 1.81}, "method": "Learned potentials made this structure. NEP89 quenched the two films, and PET-MAD relaxed them, and then, with every mass set to 25 u, melted the middle of the stack at 5000 K, held it at 3200 K for 4.5 ps, cooled it to 1400 K in 9 ps and then to 100 K, and relaxed it. r²SCAN at 500 eV (PAW, Γ point, dipole correction) then relaxed it for up to 12 steps, towards 0.12 eV/Å. Atoms tagged 0 stayed where the potentials put them, and those tagged 2 moved as one body. The undoped stacks' and crystalline oxides' values were calculated beforehand in the DFT code, with the same PAW files. A threshold shift is the vacuum step of a blank, which is the same stack with a layer of HfO₂, less this stack's.", "check_against_measurements": "This method missed its check: for six elements, differences between mean shifts were 0.32 V off, where 0.25 was allowed and predicting no change gives 0.44. That supports a large change's direction, and not its size. The other quantities are unchecked.", "limits": "There is no silicon channel, gate metal or fixed charge, and the layer was put at the interface by hand. The potentials have no explicit long-range electrostatics. PET-MAD's energies favour large dipoles more than r²SCAN's do, so it probably exaggerates differences between layers. The slab's free faces can set its gap. The melt's height is fixed by an assumed volume for each oxide, which the added thickness mostly repeats.", "note": "This is one small glass. Its step scatters from glass to glass by 0.6 to 1.2 V, depending on the layer, so only the mean of many is a prediction. A state's shares are as the DFT code divides it among the atoms, and another division would give other shares.", "zero_of_the_shifts": "The blank only adds HfO₂ to HfO₂, which should shift nothing, yet its vacuum step lies 0.26 ± 0.05 V from that of the stack with no layer, for an unknown cause. So the zero of these shifts is unsure by about that much, and those from the blank were mostly more negative than the measured ones.", "threshold_shift_of_all_cells_V": {"mean": -0.348, "standard_error": 0.078, "cells": 126, "mean_from_the_stack_with_no_layer": -0.085}, "r2SCAN": {"vacuum_step_hafnia_less_silica_eV": -1.577, "slab_gap_eV": 4.3, "highest_filled_state_shares": {"O": 0.94, "Si": 0.0, "Hf": 0.02, "B": 0.02, "La": 0.01}, "lowest_empty_state_shares": {"O": 0.39, "Si": 0.0, "Hf": 0.6, "B": 0.0, "La": 0.0}, "threshold_shift_V": -0.809, "largest_force_left_eV_per_angstrom": 0.114, "dopants": {"B": {"effective_coordination_number": 2.96, "oxygen_bond_angstrom": 1.369, "share_of_its_oxygens_on_Si": 0.39, "share_of_its_oxygens_on_Hf": 0.61}, "La": {"effective_coordination_number": 5.14, "oxygen_bond_angstrom": 2.391, "share_of_its_oxygens_on_Si": 0.23, "share_of_its_oxygens_on_Hf": 0.77}}, "Si_O_Si_bridges": 43, "oxygens_on_one_Si": 10, "O_O_bonds": 0}, "structure_from_the_learned_potentials": {"cell_angstrom": [10.5, 10.5, 29.0], "elements": "O Si Si Si O O O Si O O O Si Si O Si O Si Si Si O Si O O Si O O O Si Si O O O O O Si O O Si O O Si O O O O Si O O Si O O O O Si O Si O O O Si Si O O Si O O O O O O O O Hf O O Hf O O O O Hf O O Hf Hf O Hf O O O Hf O Hf O O O O O Hf O Hf O O O Hf O O Hf O O Hf Hf O O Hf O O O O Hf Hf O O O O Hf O Hf O O Hf O O O Hf O O O Hf O Hf O O Hf O B O La O O B O O B O B O B O O O La B O", "tags": "11100011111001000110111001011001110001011000001100101011000001110010000121212211121221122211111221212111221211112122221122111122221211222222112111111111111111111111", "positions_angstrom": [[4.102, 2.826, 12.504], [4.26, 4.196, 11.635], [6.47, 7.256, 9.24], [1.159, 3.825, 6.064], [6.919, 7.622, 6.08], [6.469, 1.469, 6.301], [10.278, 4.047, 9.951], [9.879, 3.995, 11.521], [1.919, 10.141, 13.175], [7.927, 0.774, 11.281], [2.427, 7.754, 12.346], [8.874, 3.632, 6.389], [10.361, 4.846, 8.565], [9.785, 2.511, 12.158], [3.841, 4.795, 5.868], [1.033, 4.197, 7.651], [7.846, 0.888, 6.978], [7.127, 1.319, 9.961], [4.743, 9.781, 10.005], [4.77, 3.497, 5.469], [7.102, 4.504, 10.793], [10.246, 0.847, 10.308], [1.428, 5.861, 14.12], [8.081, 8.376, 6.964], [1.217, 0.791, 8.301], [8.418, 4.652, 11.705], [1.856, 8.238, 7.482], [3.74, 6.974, 16.317], [0.676, 10.353, 9.497], [8.982, 2.022, 6.683], [10.392, 9.069, 8.933], [5.817, 4.601, 11.745], [5.552, 8.347, 10.04], [4.506, 5.542, 16.395], [2.26, 1.358, 7.198], [3.602, 4.779, 7.467], [3.718, 9.927, 8.691], [9.476, 1.003, 11.702], [2.317, 4.683, 5.275], [7.147, 2.983, 10.099], [4.696, 2.497, 14.006], [7.567, 8.204, 8.523], [1.594, 2.268, 6.049], [10.159, 4.002, 5.438], [4.715, 6.122, 5.546], [6.066, 3.047, 6.352], [3.45, 5.4, 12.394], [5.653, 0.63, 10.01], [0.318, 7.854, 7.957], [0.245, 6.421, 8.731], [1.646, 9.645, 10.573], [8.157, 9.908, 6.422], [3.662, 1.622, 14.863], [4.162, 3.597, 8.409], [0.508, 4.846, 12.268], [2.699, 6.498, 13.35], [7.372, 3.883, 5.828], [3.384, 2.216, 8.01], [7.768, 0.681, 8.564], [3.17, 9.232, 7.315], [5.41, 7.195, 6.556], [3.98, 3.949, 10.014], [7.071, 5.931, 9.964], [2.494, 9.302, 11.881], [5.585, 6.609, 8.071], [2.811, 0.039, 6.422], [3.979, 9.765, 11.45], [9.612, 7.793, 6.836], [8.996, 4.578, 7.712], [4.389, 8.449, 6.624], [5.712, 3.369, 7.924], [3.408, 7.157, 14.7], [4.245, 0.036, 23.296], [4.966, 3.982, 14.647], [5.717, 0.037, 21.911], [5.984, 1.773, 18.258], [2.952, 8.793, 23.668], [8.238, 7.035, 21.717], [4.531, 8.391, 16.562], [9.06, 8.223, 16.232], [3.214, 0.186, 19.506], [8.241, 3.536, 21.718], [7.806, 7.039, 17.843], [4.245, 3.536, 23.299], [6.829, 5.289, 22.202], [5.267, 6.978, 18.535], [3.276, 3.475, 19.538], [5.712, 7.037, 21.909], [0.146, 1.786, 23.719], [0.146, 8.787, 23.721], [9.301, 10.235, 16.218], [4.727, 0.138, 17.89], [8.638, 3.537, 19.678], [7.131, 1.67, 20.013], [1.902, 5.442, 19.964], [2.992, 0.037, 21.71], [5.393, 8.785, 23.724], [1.665, 8.751, 19.959], [9.497, 3.536, 23.299], [7.135, 8.742, 19.989], [1.579, 5.29, 22.197], [4.807, 3.438, 18.055], [9.728, 5.292, 19.824], [9.973, 3.63, 18.055], [1.582, 1.788, 22.196], [0.461, 7.039, 21.906], [4.246, 8.888, 19.677], [6.832, 1.786, 22.204], [7.332, 10.386, 17.96], [10.078, 1.661, 16.397], [5.974, 5.097, 18.293], [0.654, 5.312, 18.28], [5.717, 3.537, 21.912], [7.178, 5.34, 20.009], [1.581, 8.789, 22.194], [0.466, 0.038, 21.905], [0.144, 5.288, 23.721], [5.39, 5.288, 23.725], [4.413, 1.749, 19.802], [8.548, 0.003, 19.608], [9.495, 7.037, 23.298], [8.243, 0.03, 21.718], [2.125, 0.485, 17.797], [1.848, 1.777, 20.045], [7.834, 0.396, 15.034], [5.8, 8.906, 18.293], [2.99, 3.539, 21.714], [9.5, 0.034, 23.298], [8.204, 5.289, 23.672], [8.206, 1.789, 23.673], [3.448, 6.928, 19.575], [2.95, 5.292, 23.668], [6.111, 1.654, 13.931], [0.481, 10.004, 14.996], [6.831, 8.787, 22.202], [2.986, 7.046, 21.712], [0.465, 3.539, 21.906], [2.954, 1.789, 23.667], [4.242, 7.038, 23.297], [5.394, 1.786, 23.724], [8.633, 7.018, 19.704], [1.904, 3.597, 18.068], [8.204, 8.786, 23.675], [0.539, 1.789, 18.204], [10.157, 4.305, 14.423], [5.407, 4.76, 15.651], [7.362, 3.48, 18.181], [8.746, 3.617, 15.962], [6.647, 4.88, 16.159], [9.665, 1.769, 19.762], [8.892, 7.067, 16.895], [0.106, 7.363, 18.734], [9.672, 5.928, 16.835], [0.492, 4.975, 13.647], [10.036, 10.496, 12.847], [6.791, 1.266, 15.084], [9.991, 10.346, 18.15], [0.396, 8.393, 19.572], [9.732, 8.816, 20.214], [2.63, 6.786, 17.559], [4.416, 5.155, 19.812], [3.028, 10.293, 15.807], [0.604, 10.223, 13.67], [6.494, 1.9, 16.257]]}, "structure_after_r2SCAN": {"cell_angstrom": [10.5, 10.5, 29.0], "elements": "O Si Si Si O O O Si O O O Si Si O Si O Si Si Si O Si O O Si O O O Si Si O O O O O Si O O Si O O Si O O O O Si O O Si O O O O Si O Si O O O Si Si O O Si O O O O O O O O Hf O O Hf O O O O Hf O O Hf Hf O Hf O O O Hf O Hf O O O O O Hf O Hf O O O Hf O O Hf O O Hf Hf O O Hf O O O O Hf Hf O O O O Hf O Hf O O Hf O O O Hf O O O Hf O Hf O O Hf O B O La O O B O O B O B O B O O O La B O", "tags": "11100011111001000110111001011001110001011000001100101011000001110010000121212211121221122211111221212111221211112122221122111122221211222222112111111111111111111111", "positions_angstrom": [[3.904, 2.983, 12.418], [4.242, 4.312, 11.56], [6.467, 7.262, 9.24], [1.159, 3.825, 6.064], [6.919, 7.622, 6.08], [6.469, 1.469, 6.301], [10.252, 4.02, 9.925], [9.896, 4.009, 11.5], [1.941, 10.214, 13.138], [7.88, 0.823, 11.301], [2.263, 7.836, 12.145], [8.874, 3.632, 6.389], [10.361, 4.846, 8.565], [9.826, 2.524, 12.142], [3.841, 4.795, 5.868], [1.033, 4.197, 7.651], [7.846, 0.888, 6.978], [7.121, 1.338, 9.946], [4.752, 9.797, 9.987], [4.77, 3.497, 5.469], [7.116, 4.504, 10.767], [10.116, 0.893, 10.214], [1.524, 5.923, 13.996], [8.081, 8.376, 6.964], [1.217, 0.791, 8.301], [8.424, 4.648, 11.703], [1.856, 8.238, 7.482], [3.748, 7.233, 16.044], [0.6, 10.403, 9.469], [8.982, 2.022, 6.683], [10.392, 9.069, 8.933], [5.824, 4.568, 11.708], [5.557, 8.365, 10.033], [4.416, 5.761, 16.102], [2.26, 1.358, 7.198], [3.602, 4.779, 7.467], [3.718, 9.927, 8.691], [9.443, 1.036, 11.658], [2.317, 4.683, 5.275], [7.17, 2.999, 10.055], [4.548, 2.684, 13.895], [7.567, 8.204, 8.523], [1.594, 2.268, 6.049], [10.159, 4.002, 5.438], [4.715, 6.122, 5.546], [6.066, 3.047, 6.352], [3.532, 5.618, 12.227], [5.642, 0.657, 9.982], [0.318, 7.854, 7.957], [0.245, 6.421, 8.731], [1.622, 9.834, 10.552], [8.157, 9.908, 6.422], [3.493, 1.945, 14.834], [4.162, 3.597, 8.409], [0.565, 4.899, 12.146], [2.7, 6.653, 13.165], [7.372, 3.883, 5.828], [3.384, 2.216, 8.01], [7.768, 0.681, 8.564], [3.17, 9.232, 7.315], [5.41, 7.195, 6.556], [3.963, 4.027, 9.967], [7.087, 5.945, 9.964], [2.464, 9.397, 11.809], [5.585, 6.609, 8.071], [2.811, 0.039, 6.422], [3.976, 9.79, 11.428], [9.612, 7.793, 6.836], [8.996, 4.578, 7.712], [4.389, 8.449, 6.624], [5.712, 3.369, 7.924], [3.386, 7.449, 14.443], [4.232, 0.287, 22.978], [4.982, 4.168, 14.426], [5.705, 0.288, 21.593], [5.945, 2.033, 17.968], [2.94, 9.044, 23.35], [8.225, 7.286, 21.399], [4.602, 8.614, 16.258], [8.978, 8.453, 15.874], [3.214, 0.428, 19.21], [8.228, 3.787, 21.4], [7.743, 7.367, 17.558], [4.233, 3.788, 22.981], [6.817, 5.54, 21.885], [5.233, 7.22, 18.245], [3.233, 3.728, 19.217], [5.7, 7.288, 21.591], [0.134, 2.037, 23.401], [0.133, 9.039, 23.404], [9.174, 10.459, 16.017], [4.754, 0.364, 17.609], [8.627, 3.787, 19.369], [7.114, 1.892, 19.691], [1.874, 5.692, 19.636], [2.979, 0.288, 21.393], [5.38, 9.036, 23.406], [1.648, 8.996, 19.642], [9.484, 3.787, 22.982], [7.123, 9.005, 19.688], [1.566, 5.542, 21.879], [4.773, 3.684, 17.749], [9.71, 5.544, 19.523], [9.945, 3.878, 17.757], [1.57, 2.039, 21.878], [0.449, 7.291, 21.588], [4.239, 9.132, 19.369], [6.82, 2.038, 21.886], [7.409, 10.592, 17.591], [9.934, 1.881, 16.175], [5.932, 5.35, 18.027], [0.604, 5.564, 17.96], [5.704, 3.788, 21.594], [7.166, 5.599, 19.706], [1.569, 9.04, 21.877], [0.454, 0.289, 21.588], [0.131, 5.539, 23.404], [5.378, 5.539, 23.407], [4.392, 2.008, 19.494], [8.557, 0.241, 19.308], [9.482, 7.288, 22.981], [8.231, 0.282, 21.401], [2.118, 0.736, 17.521], [1.828, 2.033, 19.737], [7.776, 0.63, 14.719], [5.824, 9.123, 17.989], [2.977, 3.79, 21.397], [9.487, 0.285, 22.98], [8.191, 5.54, 23.355], [8.194, 2.04, 23.356], [3.42, 7.194, 19.274], [2.937, 5.544, 23.35], [5.879, 1.726, 13.732], [0.474, 10.215, 14.926], [6.818, 9.038, 21.884], [2.973, 7.297, 21.395], [0.452, 3.79, 21.589], [2.941, 2.041, 23.35], [4.23, 7.29, 22.979], [5.381, 2.038, 23.407], [8.622, 7.27, 19.4], [1.867, 3.849, 17.748], [8.191, 9.037, 23.357], [0.517, 2.032, 17.897], [10.185, 4.458, 14.284], [5.366, 5.003, 15.404], [7.321, 3.736, 17.901], [8.635, 3.834, 15.706], [6.597, 5.197, 15.912], [9.646, 2.017, 19.45], [8.811, 7.329, 16.586], [0.076, 7.621, 18.417], [9.573, 6.178, 16.574], [0.564, 5.07, 13.519], [10.059, 10.491, 12.73], [6.708, 1.456, 14.812], [10.033, 10.538, 17.9], [0.373, 8.657, 19.25], [9.724, 9.056, 19.939], [2.623, 7.112, 17.26], [4.383, 5.401, 19.513], [3.019, 10.468, 15.572], [0.607, 10.316, 13.596], [6.49, 2.162, 15.974]]}, "run_times": ["melt and quench of 2 cells with the learned potential PET-MAD, 64 runs (164 atoms): 2,804 to 8,060 s each on 4 vCPUs (AMD EPYC, Intel Xeon).", "r²SCAN relaxation, 128 runs (164 atoms): 140 to 1,223 s each on 16 vCPUs (AMD EPYC, Intel Xeon).", "HSE06 single point, 4 runs (164 atoms): 433 to 554 s each on 16 vCPUs (AMD EPYC)."]}